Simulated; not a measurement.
{"formula": "Cs3PaCl7", "space_group": "Cm", "property": "electric field gradients and quadrupole couplings", "method": {"name": "r²SCAN+rVV10", "program": "dft", "known_error": "In our tests on 74 crystals, none a known magnet or with a U, 83 quadrupole couplings lay typically 10% from the measured ones, but small ones can be far off, and in four salts with nearly degenerate d orbitals Fe's Mössbauer splittings were mostly 1.6 to 3 times too large."}, "notes": ["The gradients are for atoms at rest. Vzz is the tensor's principal value of largest size. A coupling is the size of eQVzz/h, for the isotope's tabulated quadrupole moment Q (Stone, IAEA, INDC(NDS)-0833, 2021). A site's number counts its element's sites in the structure's order.", "Spin–orbit coupling is left out, which can move the gradients at and beside Pa. In our tests it moved some heavy elements' by next to nothing, and Bi's in Bi₂Se₃ by over half.", "The gradients are those of the magnetic state, whose order, uneven filling of the orbitals or slight distortion can give a site a gradient or an asymmetry that the structure's symmetry forbids. Where it makes a site's atoms differ, the largest is given. An NQR line leaves out the hyperfine field of that order, which would split it.", "The remaining notes are on the crystal's structure and ground state.", "Few compounds of Pa have been made, so a missing competing phase is likelier than usual.", "A partly filled 5f shell has several states in r²SCAN, and a calculation can end in one that is up to 0.1 eV per atom above the lowest, with another gap and another ranking of the magnetic orders.", "r²SCAN puts the filled 5f levels of protactinium too high and the empty ones too low, so the real gap may be much wider than r²SCAN's, as it was by 1.5 to 2 eV in our tests of three dioxides.", "With spin–orbit coupling a gap in r²SCAN+rVV10 is usually too narrow, so it needn't be nearer the real one than the gap without.", "r²SCAN+rVV10 can choose the wrong magnetic order, or give one to a crystal that really has none."], "caution": "Some of these results are doubtful; see the notes after them.", "values": {"sites": {"Cs1": {"Vzz_1e21_V_per_m2": 3.31, "asymmetry": 0.45, "isotope": "133Cs", "quadrupole_coupling_size_MHz": 0.274, "highest_NQR_line_MHz": 0.058}, "Cs2": {"Vzz_1e21_V_per_m2": -5.02, "asymmetry": 0.57, "isotope": "133Cs", "quadrupole_coupling_size_MHz": 0.416, "highest_NQR_line_MHz": 0.086}, "Pa": {"Vzz_1e21_V_per_m2": null}, "Cl1": {"Vzz_1e21_V_per_m2": 3.64, "asymmetry": 0.81, "Vzz_axis": "towards a neighbouring Pa", "isotope": "35Cl", "quadrupole_coupling_size_MHz": 7.19, "highest_NQR_line_MHz": 3.96}, "Cl2": {"Vzz_1e21_V_per_m2": 3.71, "asymmetry": 0.28, "Vzz_axis": "towards a neighbouring Pa", "isotope": "35Cl", "quadrupole_coupling_size_MHz": 7.33, "highest_NQR_line_MHz": 3.71}, "Cl3": {"Vzz_1e21_V_per_m2": 6.07, "asymmetry": 0.92, "Vzz_axis": "towards a neighbouring Pa", "isotope": "35Cl", "quadrupole_coupling_size_MHz": 12.0, "highest_NQR_line_MHz": 6.79}, "Cl4": {"Vzz_1e21_V_per_m2": -5.72, "asymmetry": 0.92, "Vzz_axis": "at 88° to its shortest bond (to Pa)", "isotope": "35Cl", "quadrupole_coupling_size_MHz": 11.3, "highest_NQR_line_MHz": 6.39}, "Cl5": {"Vzz_1e21_V_per_m2": 5.08, "asymmetry": 0.91, "Vzz_axis": "towards a neighbouring Pa", "isotope": "35Cl", "quadrupole_coupling_size_MHz": 10.0, "highest_NQR_line_MHz": 5.68}}}, "structure": {"cell": {"a": 11.528, "b": 10.3, "c": 8.771, "beta": 128.23}, "sites": [["Cs", "2a", 0, 0, 0], ["Cs", "4b", 0.0182, 0.2769, 0.5967], ["Pa", "2a", 0.5595, 0, 0.1457], ["Cl", "2a", 0.371, 0, 0.2282], ["Cl", "2a", 0.7139, 0, 1.0114], ["Cl", "2a", 0.841, 0, 0.5183], ["Cl", "4b", 0.1255, 0.2549, 0.3048], ["Cl", "4b", 0.3761, 0.1639, 0.8439]], "relaxed_in": "r²SCAN+rVV10", "starting_structure": "a calculated one from the Alexandria database"}, "ground_state": {"method": "r²SCAN+rVV10", "program": "dft", "energy_above_hull_meV_per_atom": 71, "magnetic_order": "ferromagnetic", "kind_of_order_is_decided_in_this_method": false}, "notes_on_the_results": {"notes": ["In 10²¹ V/m², Vzz comes out as −6.14 (asymmetry 0.77) at Pa. That isn't given as a value, since the f shell may be partly filled, and this calculation can't be relied on for which of its orbitals are filled.", "By Löwdin's projections, Cl3's p orbital along the axis of Vzz holds 1.74 electrons, and the two across it 1.84 each on average; Cl4's p orbital along the axis of Vzz holds 1.85 electrons, and the two across it 1.78 each on average; Cl5's p orbital along the axis of Vzz holds 1.72 electrons, and the two across it 1.84 each on average. These counts move charge from anions to cations, so they compare only between sites with like neighbours, and to about 0.03 electron. In our tests an imbalance of under 0.2 electron followed the gradient poorly.", "Where the asymmetry is near 1, Vzz's sign and axis say little.", "The remaining notes are on the crystal's structure and ground state.", "The ground state's moments on protactinium are the spins alone, without the orbital moments that spin–orbit coupling brings. The real moments on protactinium, and their order, may be quite different, or they may vanish.", "The magnetic order is undecided, since the lowest states are too close to rank with confidence. The spins lie 7.7 Å or more apart and hardly couple, so they would be paramagnetic at all but the lowest temperatures."]}, "run_times": {"this_property": ["r²SCAN+rVV10 single point with electric field gradients (11 atoms, 128 k-points, spin-polarised): 87 s on 16 vCPUs (Intel Xeon).", "r²SCAN+rVV10 single point (11 atoms, 128 k-points, spin-polarised): 91 s on 16 vCPUs (Intel Xeon).", "Together these used 47 vCPU-minutes."]}}